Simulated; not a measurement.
{"material": "amorphous Si₆₀La₂₄B₁₆ oxynitride with 45% N", "nominal_atomic_percent": {"B": 6.48, "La": 9.72, "N": 26.78, "O": 32.73, "Si": 24.3}, "how_its_cells_were_made": "The learned potential PET-MAD-S 1.6 cooled 6 melts of about 101 atoms (starting temperature 4000 to 4400 K) at 110 to 120 K/ps, with its pressure corrected to DFT's, to 45% of their starting temperature, and then to 300 K in a few ps. VASP, in r²SCAN+rVV10 without spin, then relaxed each glass's atoms and volume at 0 K. Springs kept the hot anions from pairing. So fast a quench leaves more disorder than a real glass has, and the composition may really crystallise or unmix.", "caution": "Some of these results are doubtful; see the notes after them.", "cell": "Number 4 of 6. One cell's values scatter about the glass's.", "atoms_in_the_cell": {"B": 6, "La": 10, "N": 26, "O": 33, "Si": 24}, "structure": {"method": "A learned potential's quench, last relaxed in r²SCAN+rVV10 by our DFT code.", "cubic_cell_side_angstrom": 11.018, "positions_angstrom": {"B": [[0.58, 10.26, 7.17], [3.92, 2.06, 0.82], [3.42, 10.93, 4.04], [8.45, 8.54, 4.11], [10.84, 10.14, 2.94], [10.51, 3.82, 10.8]], "La": [[6.2, 0.7, 9.04], [7.34, 6.75, 1.18], [1.86, 7.23, 1.73], [1.64, 10.7, 0.08], [10.18, 2.21, 7.81], [9.7, 2.32, 3.88], [3.77, 3.38, 7.75], [2.39, 7.51, 8.76], [7.38, 10.26, 1.27], [7.26, 4.45, 9.06]], "N": [[0.81, 0.26, 8.15], [8.18, 9.39, 5.3], [0.06, 3.43, 5.98], [6.04, 10.29, 6.89], [3.83, 0.72, 7.51], [4.04, 7.39, 10.54], [10.14, 6.73, 1.07], [1.88, 9.64, 6.79], [3.42, 5.34, 1.38], [9.67, 4.23, 9.75], [9.81, 7.13, 9.22], [1.09, 2.87, 3.48], [8.63, 5.08, 2.72], [5.23, 2.2, 0.72], [2.6, 1.88, 1.02], [2.02, 4.89, 5.79], [3.14, 5.11, 9.57], [4.51, 0.61, 4.69], [7.64, 3.33, 4.61], [6.82, 4.82, 6.87], [10.17, 10.7, 3.9], [0.39, 6.02, 3.38], [8.78, 8.8, 10.82], [5.94, 4.54, 2.44], [0.84, 5.43, 8.36], [3.83, 3.11, 3.31]], "O": [[2.79, 2.43, 5.59], [10.12, 2.76, 0.62], [7.88, 8.66, 2.91], [10.46, 9.8, 6.57], [9.31, 1.0, 5.91], [7.92, 8.94, 8.09], [2.86, 9.91, 9.29], [5.37, 2.76, 5.86], [7.57, 3.48, 0.5], [5.51, 2.81, 8.97], [7.67, 2.43, 7.39], [3.22, 9.36, 1.07], [8.21, 1.2, 10.34], [0.09, 6.62, 6.09], [3.25, 9.6, 4.37], [8.39, 1.35, 1.94], [5.48, 10.04, 10.64], [1.65, 2.91, 8.84], [2.56, 0.58, 3.24], [6.64, 5.96, 4.45], [0.99, 8.4, 4.39], [2.93, 7.47, 5.88], [0.78, 4.34, 10.94], [6.37, 7.6, 6.43], [9.46, 7.59, 4.22], [5.73, 8.36, 1.45], [0.81, 8.25, 10.64], [7.17, 6.86, 9.73], [3.73, 5.89, 3.84], [9.66, 5.02, 7.31], [0.39, 9.7, 1.89], [5.6, 4.95, 10.92], [4.57, 5.67, 6.28]], "Si": [[4.05, 5.7, 10.87], [7.14, 9.03, 6.63], [4.2, 4.74, 2.74], [7.02, 3.3, 6.17], [2.4, 2.19, 2.7], [10.18, 5.55, 8.76], [1.5, 3.39, 5.05], [10.23, 7.8, 10.79], [3.25, 5.94, 5.39], [4.61, 8.8, 0.33], [2.23, 8.83, 5.36], [1.62, 4.38, 9.52], [10.97, 7.11, 4.58], [6.18, 6.06, 6.01], [4.8, 0.1, 6.3], [6.0, 3.67, 0.94], [9.5, 10.49, 5.45], [7.28, 4.65, 3.63], [8.29, 7.98, 9.35], [2.49, 10.81, 7.97], [10.03, 5.91, 2.47], [4.23, 2.31, 4.76], [8.58, 2.17, 0.56], [0.33, 5.05, 6.63]]}}, "density": {"method": "The volume that VASP's r²SCAN+rVV10 gave after the learned potential's quench.", "known_error": "It was 4% from the measured density (root mean square) in 45 oxide glasses and dense films.", "g_per_cm3": 3.75}, "thermal_conductivity": {"method": "Calculated by the harmonic theory of Allen and Feldman, in r²SCAN+rVV10 without spin, by our plane-wave PAW DFT code. That relaxed the cell's atoms again at its volume, to 0.003 eV/Å, and found its force constants by perturbation theory, at 500 eV and Γ. They were interpolated to 4×4×4 wavevectors, with the long-ranged forces of the Born charges. A mode's diffusivity sums its couplings to the others by the heat flux, and we gave that sum's delta function a Gaussian's standard deviation of 1.5 meV, which is four spacings of the lower half of the modes. The modes have Bose–Einstein statistics, and the structure is frozen at every temperature. Anharmonicity, the long free paths of sound waves, any electrons' heat and a film's interfaces are left out.", "known_error": "It usually reads low, and it failed its check on films. For about 55 bulk oxide glasses at room temperature, it gave a median 0.8 of the measured value, and 0.65 to 1.1 for eight in ten. About a quarter of those were measured as diffusivities, which we multiplied by our own heat capacities. For 19 oxide and nitride films the median was 0.8 too, but that range was 0.5 to 1.6, and it predicted the changes between one laboratory's films no better than assuming none. In–Zn and In–Ga–Zn oxides read 0.45 to 0.75, and no oxide of Hf or Zr could be checked. Other temperatures are nearly unchecked, and the cold values can be much lower still, as Si₃N₄'s was at 100 K.", "at_300_k_w_per_m_k": 0.721, "along_x_y_and_z_at_300_k_w_per_m_k": [0.762, 0.702, 0.699], "by_temperature_w_per_m_k": {"100 K": 0.35, "150 K": 0.492, "200 K": 0.593, "250 K": 0.667, "300 K": 0.721, "400 K": 0.793, "500 K": 0.836, "600 K": 0.864}}, "dielectric_response": {"method": "Perturbation theory in r²SCAN+rVV10 by our DFT code, on a shifted 2×2×2 mesh, with the ions' part from the harmonic modes at Γ. One soft mode can dominate that part in a cell.", "known_error": "These weren't themselves checked against measurements. In 356 oxide cells both constants were a median 2% above those of a method in VASP, whose static constant erred by about 25% against measured oxides. That one was 1.6 to 1.8 times too high for five of nine films with much La or Zr, and only 0.4 to 0.6 of the four highest measured constants, those of Nb₂O₅, SrTa₂O₆, LaLuO₃ and a bismuth borate.", "electronic_dielectric_constant": 3.48, "static_dielectric_constant": 11.0, "mean_born_charges_e": {"B": 1.97, "La": 3.94, "N": -2.31, "O": -2.03, "Si": 3.17}}, "notes_on_the_results": {"caution": ["In this cell, as last relaxed in r²SCAN+rVV10 by our DFT code, boron has only two neighbours within 2 Å at 2 of 6 sites. The learned potential's fast quench often leaves such atoms, which a real glass needn't have. In r²SCAN+rVV10, cells with them typically have a harmonic mode at 1,800 to 2,100 cm⁻¹, which cells without them lack."]}, "run_times": ["r²SCAN+rVV10 relaxation, perturbation theory with a field and Allen–Feldman sums in our DFT code (99 atoms): 468 s on 16 vCPUs (AMD EPYC)."]}